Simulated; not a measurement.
{"formula": "AgInBr4", "space_group": "P-42c", "property": "orbital make-up of the electronic states", "method": {"name": "r²SCAN+rVV10, with Löwdin's projections of the states", "program": "our DFT code", "known_error": "In our tests on 61 crystals, our DFT code and VASP agreed within 0.05 eV on a centre and 1 point on a share nine times in ten, but another choice of orbitals often changes a share by 10 to 60% of itself, and typically moves a centre by 0.1 eV, or by 0.3 for an early metal's d and 0.7 for a metal's p."}, "notes": ["Our DFT code projects the states on free atoms' orbitals, made orthogonal by Löwdin's method, and our own script averages over energy, so counts and shares are approximate.", "A shell's centre is the mean energy of the middle 80% of its filled states, over all its element's atoms, and its marks are the means around their 10% and 90% points. Its count includes its share of the bonds, so a formally empty shell has one too.", "Energies are from the valence-band top, and states are counted down to −12 eV, or −17 for In 5s, In 5p and Br 4p. A shell may have gaps between its marks, so its centre is a mean and needn't be a level. Weight in a distant band can pull a mark far out, and the centre too.", "The shares of the highest filled and the lowest empty state are means over any states that are degenerate with them. Those within 0.3 eV can differ, since a flatter band nearby can outweigh that state.", "The rest of the states lies in shells that aren't named, such as most elements' outer s, or in no orbital, as between the atoms. Most metals' empty p shells aren't projected on, so their neighbours' counts and shares take in part of that weight.", "These states are calculated without spin–orbit coupling, which would split Br 4p and In 5p.", "The remaining notes are on the crystal's structure and ground state.", "r²SCAN+rVV10 puts Cu's and Ag's filled d levels too high, so such a compound's gap is typically 1 to 2 eV too narrow, and can close."], "structure": {"cell": {"a": 5.808, "c": 11.74}, "sites": [["Ag", "2e", 0, 0, 0], ["In", "2b", 0.5, 0, 0.25], ["Br", "8n", 0.2717, 0.263, 0.6289]], "relaxed_in": "r²SCAN+rVV10", "starting_structure": "a calculated one, made by putting other elements into a structure from the Materials Project or the Crystallography Open Database and relaxing it with the learned potential PET-OMat"}, "values": {"filled_shells": {"Ag 4d": {"electrons_per_atom": 9.9, "centre_eV": -1.75, "lower_mark_eV": -3.0, "upper_mark_eV": -0.2}, "In 5s": {"electrons_per_atom": 0.9, "centre_eV": -6.16, "lower_mark_eV": -14.5, "upper_mark_eV": -4.7}, "In 5p": {"electrons_per_atom": 1.4, "centre_eV": null, "lower_mark_eV": null, "upper_mark_eV": -1.7}, "Br 4p": {"electrons_per_atom": 5.4, "centre_eV": -1.9, "lower_mark_eV": -3.7, "upper_mark_eV": -0.3}}, "shares_within_0.3_eV_of_the_valence_band_top_percent": {"Br 4p": 62, "Ag 4d": 37, "the rest": 1}, "shares_within_0.3_eV_of_the_conduction_band_bottom_percent": {"In 5s": 38, "Br 4p": 33, "In 5p": 1, "the rest": 27}, "shares_of_the_highest_filled_state_percent": {"Br 4p": 66, "Ag 4d": 32, "In 5p": 1, "the rest": 1}, "shares_of_the_lowest_empty_state_percent": {"In 5s": 37, "Br 4p": 30, "the rest": 33}}, "ground_state": {"method": "r²SCAN+rVV10", "program": "our DFT code", "energy_above_hull_meV_per_atom": 61, "magnetic_order": "none"}, "notes_on_the_results": {"notes": ["Part of In 5p lies far down, among the s bands, which pull its lower mark down to −14.6 eV, and can pull its centre too, which comes out at −5.93 eV, so neither is given as a value."]}, "run_times": {"this_property": ["Our DFT code, r²SCAN+rVV10 single point with density of states (12 atoms, 75 k-points, 500-point k-mesh for the density of states): 51 s on 16 vCPUs (Intel Xeon)."]}}